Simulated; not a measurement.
{"formula": "CaRh3", "space_group": "C2/m", "property": "plasma frequency and Fermi velocity", "method": {"name": "r²SCAN", "program": "The DFT code and BoltzTraP2 26.3.1", "known_error": "In our tests on 28 metals, its plasma frequencies missed the measured ones by 13% in the median and were mostly too high, most of all in the magnets Fe and FeSn, at 1.7 and 2.6 times the measured."}, "notes": ["BoltzTraP2 interpolated the bands from 2119 irreducible k-points. The sums over the Fermi surface are at 300 K, without spin–orbit coupling. The plasma frequency is Drude's, unscreened. All electrons are taken to have one mean free path λ, which isn't calculated. Correlations that make electrons heavier are left out."], "structure": {"cell": {"a": 9.082, "b": 5.273, "c": 9.164, "beta": 109.79}, "sites": [["Ca", "2a", 0, 0, 0], ["Ca", "4i", 0.14, 0, 0.419], ["Rh", "2d", 0, 0.5, 0.5], ["Rh", "4i", 0.3429, 0, 0.9986], ["Rh", "4i", 0.4148, 0, 0.7486], ["Rh", "8j", 0.1681, 0.2521, 0.7593]], "relaxed_in": "r²SCAN", "starting_structure": "a calculated one from the Alexandria database"}, "values": {"plasma_frequency_eV": 3.04, "rms_fermi_velocity_1e5_m_per_s": 2.39, "resistivity_times_mean_free_path_1e-16_ohm_m2": 14.9, "lowest_plasma_frequency_eV": 1.96, "highest_plasma_frequency_eV": 3.49, "resistivity_times_mean_free_path_along_best_axis_1e-16_ohm_m2": 11.8, "resistivity_times_mean_free_path_along_worst_axis_1e-16_ohm_m2": 26.8}, "ground_state": {"method": "r²SCAN", "program": "dft", "energy_above_hull_meV_per_atom": 51, "magnetic_order": "none"}, "notes_on_the_results": {"notes": ["The plasma frequency is 3.49 eV at 2° from a, 3.41 along b and 1.96 at 2° from the normal to the ab plane, with a root mean square of 3.04. On their own k-mesh, these sums have 1.06 states per eV and atom at the Fermi level.", "The resistivity times λ is 11.8 × 10⁻¹⁶ Ω m² at 2° from a, 12.7 along b and 26.8 at 2° from the normal to the ab plane, with a harmonic mean of 14.9."]}, "run_times": {"this_property": ["r²SCAN single point with band energies, 9 runs (12 atoms, 256 k-points): from 13 s (bands at 104 k-points) to 41 s (bands at 320 k-points) on 16 vCPUs (AMD EPYC), summing to 3.9 min.", "BoltzTraP2, band interpolation and Boltzmann transport, 4 runs (12 atoms): from 4 s (12 bands, 104 irreducible k-points) to 20 s (13 bands, 2,119 irreducible k-points) on 4 vCPUs (Intel Xeon), summing to 35 s.", "Together these used 64 vCPU-minutes."]}}